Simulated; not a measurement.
{"material": "amorphous Ca₀.₅Ti₀.₅O₁.₀₉N₀.₂₇ on 4H-SiC", "family": "amorphous insulators on GaN and silicon carbide", "design": {"channel": "4H-SiC", "host": "Ti", "guest": "Ca", "share": 0.5, "nitrogen": 0.2}, "what": "one periodic stack of amorphous Ca₀.₅Ti₀.₅O₁.₀₉N₀.₂₇ and 4H-SiC(0001), with two interfaces", "formula": "Ca22Ti22C120H24N14O57Si120", "method": "Quenched from the melt with the learned potential PET-MAD, and partly relaxed in r²SCAN with the channel's inner planes held. The barriers use this stack's line-up, HSE06 edges for the channel, and dielectric-dependent PBE0 edges for the vibrating glass. The channel is two mirrored halves, whose backs are capped with hydrogen and face each other across a gap.", "check_against_measurements": {"summary": "Barriers for holes were compared with 18 photoemission values from three groups, mostly of simple oxides on GaN. A change of insulator within one group's values was 0.63 eV off, against 1.03 eV for predicting no change, but among the metal oxides alone it was hardly better than predicting no change. Barriers for electrons failed the same check (1.6 eV off, no better than no change), and oxynitrides, the interface's own dipole and the other properties are unchecked.", "properties": {"barrier for holes": {"bar": "missed, with an error in a change of 0.63 eV, where 0.5 was allowed and predicting no change gives 1.03", "least_change_taken_as_resolved": "0.65 eV"}}, "failed": {"barrier for electrons": "an error in a change of 1.63 eV, against a bar of 0.50 and 1.60 for predicting no change"}}, "known_limit": "Against 12 measured cases on GaN and SiC, ten of this method's conduction edges were within about 0.8 eV, as often high as low. MgO's was about 3 eV too low, and that of an oxide of Al and Ti 1.5 eV too high. So a change in the barrier for electrons between insulators was no better than predicting none.", "caveats": ["By our own rule, a cell is partly crystallised if its cations' strongest Bragg peak is over half a perfect crystal's. Glassy ones have 0.15 to 0.4 of it, and some lie between.", "The hybrid's gaps of these glasses can miss those of real films by about 2 eV either way. Silica's is 9.9 eV against a measured 8.9 (Afanas'ev and Stesmans, 2000), and MgO's barriers on GaN are 2.3 eV for holes and 0.1 for electrons, against a measured 1.2 and 2.8 (Supardan and colleagues, 2019)."], "quench_ps": 13.8, "partly_crystallised": false, "strongest_bragg_peak_of_the_cations": 0.231, "barriers_ev": {"electrons": 0.183, "holes": 1.258}, "r2scan_gap_at_one_k_point_ev": 1.648, "largest_force_left_ev_angstrom": 0.071, "structure_from_learned_potential": {"lattice_angstrom": [[9.228, 5.328, 0.0], [-9.228, 5.328, 0.0], [0.0, 0.0, 46.016]], "sites_fractional": [["Si", 0.9949, 0.4986, 0.595], ["Si", 0.1675, 0.8318, 0.5972], ["Si", 0.9984, 0.9974, 0.5973], ["Si", 0.1625, 0.3305, 0.5971], ["Si", 0.3307, 0.6671, 0.5956], ["Si", 0.3291, 0.1651, 0.5974], ["Si", 0.4992, 0.4981, 0.5887], ["Si", 0.6667, 0.8363, 0.5965], ["Si", 0.4952, 0.9987, 0.5957], ["Si", 0.6633, 0.327, 0.594], ["Si", 0.8301, 0.6648, 0.5964], ["Si", 0.8287, 0.1664, 0.5972], ["C", 0.1648, 0.6646, 0.5818], ["C", 0.3304, 0.9995, 0.5822], ["C", 0.1638, 0.1666, 0.5829], ["C", 0.3306, 0.4987, 0.5825], ["C", 0.4972, 0.8319, 0.5825], ["C", 0.4975, 0.3308, 0.5812], ["C", 0.6653, 0.6678, 0.5817], ["C", 0.8327, 0.0006, 0.5826], ["C", 0.6627, 0.1619, 0.5808], ["C", 0.8294, 0.4981, 0.5818], ["C", 0.9989, 0.8304, 0.5827], ["C", 0.9979, 0.3325, 0.5825], ["Si", 0.1664, 0.6668, 0.541], ["Si", 0.3324, 0.9998, 0.5413], ["Si", 0.1654, 0.1662, 0.5416], ["Si", 0.332, 0.4996, 0.5404], ["Si", 0.4995, 0.8337, 0.5411], ["Si", 0.4993, 0.332, 0.5401], ["Si", 0.6674, 0.6678, 0.5403], ["Si", 0.8334, 0.0006, 0.5416], ["Si", 0.6661, 0.1653, 0.5406], ["Si", 0.8333, 0.5, 0.5408], ["Si", 0.0003, 0.8331, 0.5416], ["Si", 0.9993, 0.3324, 0.5413], ["C", 0.1667, 0.5, 0.5273], ["C", 0.3333, 0.8333, 0.5273], ["C", 0.1667, 1.0, 0.5273], ["C", 0.3333, 0.3333, 0.5273], ["C", 0.5, 0.6667, 0.5273], ["C", 0.5, 0.1667, 0.5273], ["C", 0.6667, 0.5, 0.5273], ["C", 0.8333, 0.8333, 0.5273], ["C", 0.6667, 1.0, 0.5273], ["C", 0.8333, 0.3333, 0.5273], ["C", 0.0, 0.6667, 0.5273], ["C", 0.0, 0.1667, 0.5273], ["Si", 0.1667, 0.5, 0.4861], ["Si", 0.3333, 0.8333, 0.4861], ["Si", 0.1667, 1.0, 0.4861], ["Si", 0.3333, 0.3333, 0.4861], ["Si", 0.5, 0.6667, 0.4861], ["Si", 0.5, 0.1667, 0.4861], ["Si", 0.6667, 0.5, 0.4861], ["Si", 0.8333, 0.8333, 0.4861], ["Si", 0.6667, 1.0, 0.4861], ["Si", 0.8333, 0.3333, 0.4861], ["Si", 0.0, 0.6667, 0.4861], ["Si", 0.0, 0.1667, 0.4861], ["C", 0.1667, 0.6667, 0.4724], ["C", 0.3333, 0.0, 0.4724], ["C", 0.1667, 0.1667, 0.4724], ["C", 0.3333, 0.5, 0.4724], ["C", 0.5, 0.8333, 0.4724], ["C", 0.5, 0.3333, 0.4724], ["C", 0.6667, 0.6667, 0.4724], ["C", 0.8333, 0.0, 0.4724], ["C", 0.6667, 0.1667, 0.4724], ["C", 0.8333, 0.5, 0.4724], ["C", 0.0, 0.8333, 0.4724], ["C", 0.0, 0.3333, 0.4724], ["Si", 0.1667, 0.6667, 0.4314], ["Si", 0.3333, 0.0, 0.4314], ["Si", 0.1667, 0.1667, 0.4314], ["Si", 0.3333, 0.5, 0.4314], ["Si", 0.5, 0.8333, 0.4314], ["Si", 0.5, 0.3333, 0.4314], ["Si", 0.6667, 0.6667, 0.4314], ["Si", 0.8333, 0.0, 0.4314], ["Si", 0.6667, 0.1667, 0.4314], ["Si", 0.8333, 0.5, 0.4314], ["Si", 0.0, 0.8333, 0.4314], ["Si", 0.0, 0.3333, 0.4314], ["C", 1.0, 0.5, 0.4178], ["C", 0.1667, 0.8333, 0.4178], ["C", 0.0, 0.0, 0.4178], ["C", 0.1667, 0.3333, 0.4178], ["C", 0.3333, 0.6667, 0.4178], ["C", 0.3333, 0.1667, 0.4178], ["C", 0.5, 0.5, 0.4178], ["C", 0.6667, 0.8333, 0.4178], ["C", 0.5, 1.0, 0.4178], ["C", 0.6667, 0.3333, 0.4178], ["C", 0.8333, 0.6667, 0.4178], ["C", 0.8333, 0.1667, 0.4178], ["Si", 1.0, 0.5, 0.3767], ["Si", 0.1667, 0.8333, 0.3767], ["Si", 0.0, 0.0, 0.3767], ["Si", 0.1667, 0.3333, 0.3767], ["Si", 0.3333, 0.6667, 0.3767], ["Si", 0.3333, 0.1667, 0.3767], ["Si", 0.5, 0.5, 0.3767], ["Si", 0.6667, 0.8333, 0.3767], ["Si", 0.5, 1.0, 0.3767], ["Si", 0.6667, 0.3333, 0.3767], ["Si", 0.8333, 0.6667, 0.3767], ["Si", 0.8333, 0.1667, 0.3767], ["C", 0.1667, 0.6667, 0.363], ["C", 0.3333, 0.0, 0.363], ["C", 0.1667, 0.1667, 0.363], ["C", 0.3333, 0.5, 0.363], ["C", 0.5, 0.8333, 0.363], ["C", 0.5, 0.3333, 0.363], ["C", 0.6667, 0.6667, 0.363], ["C", 0.8333, 0.0, 0.363], ["C", 0.6667, 0.1667, 0.363], ["C", 0.8333, 0.5, 0.363], ["C", 0.0, 0.8333, 0.363], ["C", 0.0, 0.3333, 0.363], ["H", 0.1667, 0.6667, 0.3397], ["H", 0.3333, 0.0, 0.3397], ["H", 0.1667, 0.1667, 0.3397], ["H", 0.3333, 0.5, 0.3397], ["H", 0.5, 0.8333, 0.3397], ["H", 0.5, 0.3333, 0.3397], ["H", 0.6667, 0.6667, 0.3397], ["H", 0.8333, 0.0, 0.3397], ["H", 0.6667, 0.1667, 0.3397], ["H", 0.8333, 0.5, 0.3397], ["H", 0.0, 0.8333, 0.3397], ["H", 0.0, 0.3333, 0.3397], ["Si", 0.0029, 0.5041, 0.9977], ["Si", 0.1697, 0.8406, 0.9984], ["Si", 0.002, 0.0064, 0.002], ["Si", 0.1678, 0.3349, 0.9991], ["Si", 0.3404, 0.6721, 0.0002], ["Si", 0.3371, 0.1744, 0.0004], ["Si", 0.504, 0.5023, 0.9995], ["Si", 0.6677, 0.8366, 0.0016], ["Si", 0.4987, 0.0005, 0.0009], ["Si", 0.6695, 0.3404, 0.9992], ["Si", 0.8362, 0.6697, 0.0004], ["Si", 0.8328, 0.1678, 0.9988], ["C", 0.1702, 0.6721, 0.0118], ["C", 0.3329, 0.0044, 0.0135], ["C", 0.1691, 0.1715, 0.0141], ["C", 0.3349, 0.5011, 0.013], ["C", 0.5019, 0.8359, 0.0153], ["C", 0.5037, 0.3378, 0.0141], ["C", 0.6686, 0.6689, 0.0138], ["C", 0.8344, 0.0042, 0.0142], ["C", 0.6684, 0.1712, 0.0129], ["C", 0.8375, 0.5036, 0.0135], ["C", 0.0027, 0.8377, 0.0136], ["C", 0.0009, 0.3352, 0.012], ["Si", 0.1671, 0.6678, 0.0539], ["Si", 0.3328, 0.0004, 0.0546], ["Si", 0.1673, 0.1679, 0.055], ["Si", 0.3335, 0.4999, 0.0544], ["Si", 0.5001, 0.8335, 0.0553], ["Si", 0.5009, 0.3342, 0.0548], ["Si", 0.6666, 0.6665, 0.0548], ["Si", 0.8333, 0.001, 0.055], ["Si", 0.6674, 0.1679, 0.0543], ["Si", 0.8341, 0.5004, 0.0544], ["Si", 0.0007, 0.8338, 0.0547], ["Si", 1.0, 0.3336, 0.0539], ["C", 0.1667, 0.5, 0.0683], ["C", 0.3333, 0.8333, 0.0683], ["C", 0.1667, 1.0, 0.0683], ["C", 0.3333, 0.3333, 0.0683], ["C", 0.5, 0.6667, 0.0683], ["C", 0.5, 0.1667, 0.0683], ["C", 0.6667, 0.5, 0.0683], ["C", 0.8333, 0.8333, 0.0683], ["C", 0.6667, 1.0, 0.0683], ["C", 0.8333, 0.3333, 0.0683], ["C", 0.0, 0.6667, 0.0683], ["C", 0.0, 0.1667, 0.0683], ["Si", 0.1667, 0.5, 0.1094], ["Si", 0.3333, 0.8333, 0.1094], ["Si", 0.1667, 1.0, 0.1094], ["Si", 0.3333, 0.3333, 0.1094], ["Si", 0.5, 0.6667, 0.1094], ["Si", 0.5, 0.1667, 0.1094], ["Si", 0.6667, 0.5, 0.1094], ["Si", 0.8333, 0.8333, 0.1094], ["Si", 0.6667, 1.0, 0.1094], ["Si", 0.8333, 0.3333, 0.1094], ["Si", 0.0, 0.6667, 0.1094], ["Si", 0.0, 0.1667, 0.1094], ["C", 0.1667, 0.6667, 0.1231], ["C", 0.3333, 0.0, 0.1231], ["C", 0.1667, 0.1667, 0.1231], ["C", 0.3333, 0.5, 0.1231], ["C", 0.5, 0.8333, 0.1231], ["C", 0.5, 0.3333, 0.1231], ["C", 0.6667, 0.6667, 0.1231], ["C", 0.8333, 0.0, 0.1231], ["C", 0.6667, 0.1667, 0.1231], ["C", 0.8333, 0.5, 0.1231], ["C", 0.0, 0.8333, 0.1231], ["C", 0.0, 0.3333, 0.1231], ["Si", 0.1667, 0.6667, 0.1642], ["Si", 0.3333, 0.0, 0.1642], ["Si", 0.1667, 0.1667, 0.1642], ["Si", 0.3333, 0.5, 0.1642], ["Si", 0.5, 0.8333, 0.1642], ["Si", 0.5, 0.3333, 0.1642], ["Si", 0.6667, 0.6667, 0.1642], ["Si", 0.8333, 0.0, 0.1642], ["Si", 0.6667, 0.1667, 0.1642], ["Si", 0.8333, 0.5, 0.1642], ["Si", 0.0, 0.8333, 0.1642], ["Si", 0.0, 0.3333, 0.1642], ["C", 1.0, 0.5, 0.1777], ["C", 0.1667, 0.8333, 0.1777], ["C", 0.0, 0.0, 0.1777], ["C", 0.1667, 0.3333, 0.1777], ["C", 0.3333, 0.6667, 0.1777], ["C", 0.3333, 0.1667, 0.1777], ["C", 0.5, 0.5, 0.1777], ["C", 0.6667, 0.8333, 0.1777], ["C", 0.5, 1.0, 0.1777], ["C", 0.6667, 0.3333, 0.1777], ["C", 0.8333, 0.6667, 0.1777], ["C", 0.8333, 0.1667, 0.1777], ["Si", 1.0, 0.5, 0.2189], ["Si", 0.1667, 0.8333, 0.2189], ["Si", 0.0, 0.0, 0.2189], ["Si", 0.1667, 0.3333, 0.2189], ["Si", 0.3333, 0.6667, 0.2189], ["Si", 0.3333, 0.1667, 0.2189], ["Si", 0.5, 0.5, 0.2189], ["Si", 0.6667, 0.8333, 0.2189], ["Si", 0.5, 1.0, 0.2189], ["Si", 0.6667, 0.3333, 0.2189], ["Si", 0.8333, 0.6667, 0.2189], ["Si", 0.8333, 0.1667, 0.2189], ["C", 0.1667, 0.6667, 0.2326], ["C", 0.3333, 0.0, 0.2326], ["C", 0.1667, 0.1667, 0.2326], ["C", 0.3333, 0.5, 0.2326], ["C", 0.5, 0.8333, 0.2326], ["C", 0.5, 0.3333, 0.2326], ["C", 0.6667, 0.6667, 0.2326], ["C", 0.8333, 0.0, 0.2326], ["C", 0.6667, 0.1667, 0.2326], ["C", 0.8333, 0.5, 0.2326], ["C", 0.0, 0.8333, 0.2326], ["C", 0.0, 0.3333, 0.2326], ["H", 0.1667, 0.6667, 0.2558], ["H", 0.3333, 0.0, 0.2558], ["H", 0.1667, 0.1667, 0.2558], ["H", 0.3333, 0.5, 0.2558], ["H", 0.5, 0.8333, 0.2558], ["H", 0.5, 0.3333, 0.2558], ["H", 0.6667, 0.6667, 0.2558], ["H", 0.8333, 0.0, 0.2558], ["H", 0.6667, 0.1667, 0.2558], ["H", 0.8333, 0.5, 0.2558], ["H", 0.0, 0.8333, 0.2558], ["H", 0.0, 0.3333, 0.2558], ["O", 0.6646, 0.6684, 0.9172], ["O", 0.9753, 0.9871, 0.8166], ["O", 0.639, 0.0179, 0.8102], ["O", 0.9648, 0.3475, 0.8399], ["O", 0.151, 0.9091, 0.8526], ["Ca", 0.866, 0.1092, 0.8345], ["O", 0.3357, 0.177, 0.6315], ["O", 0.9957, 0.505, 0.6311], ["N", 0.1688, 0.5517, 0.6881], ["O", 0.7531, 0.4721, 0.9084], ["O", 0.9059, 0.6053, 0.6955], ["Ti", 0.2112, 0.7756, 0.8661], ["Ti", 0.7138, 0.0981, 0.7733], ["Ca", 0.3799, 0.2259, 0.6762], ["N", 0.2978, 0.6279, 0.7973], ["Ca", 0.7313, 0.4723, 0.6624], ["Ca", 0.0468, 0.4353, 0.7903], ["O", 0.2038, 0.3931, 0.7598], ["O", 0.8172, 0.0305, 0.8837], ["N", 0.6532, 0.0288, 0.6882], ["Ti", 0.0936, 0.0131, 0.7115], ["N", 0.3607, 0.5283, 0.9173], ["O", 0.3934, 0.0798, 0.7883], ["Ca", 0.576, 0.3479, 0.7775], ["N", 0.2912, 0.6334, 0.862], ["Ti", 0.0999, 0.4469, 0.8674], ["Ti", 0.6492, 0.1476, 0.652], ["N", 0.5805, 0.7563, 0.8618], ["O", 0.9037, 0.1902, 0.7832], ["Ca", 0.7017, 0.6394, 0.7148], ["O", 0.9017, 0.3279, 0.7157], ["O", 0.0376, 0.6035, 0.867], ["N", 0.4893, 0.9876, 0.9647], ["O", 0.2102, 0.9629, 0.6926], ["O", 0.3589, 0.6727, 0.9649], ["Ca", 0.1871, 0.6152, 0.9307], ["O", 0.8228, 0.4418, 0.7956], ["O", 0.9458, 0.9022, 0.9136], ["O", 0.3228, 0.6554, 0.6322], ["N", 0.8127, 0.1715, 0.6339], ["O", 0.6447, 0.2007, 0.752], ["Ti", 0.6522, 0.6547, 0.8396], ["Ca", 0.1945, 0.0988, 0.7894], ["Ca", 0.0098, 0.2097, 0.7381], ["O", 0.3821, 0.88, 0.8387], ["O", 0.9149, 0.9019, 0.6959], ["Ca", 0.556, 0.9728, 0.879], ["O", 0.1788, 0.8237, 0.6321], ["O", 0.5502, 0.6604, 0.8073], ["O", 0.3924, 0.8513, 0.7245], ["N", 0.8438, 0.6775, 0.9628], ["O", 0.1754, 0.2079, 0.7041], ["O", 0.0674, 0.8012, 0.7967], ["Ca", 0.3384, 0.4737, 0.715], ["O", 0.0062, 0.5021, 0.9627], ["Ti", 0.5144, 0.6745, 0.9401], ["Ti", 0.9164, 0.623, 0.7788], ["Ti", 0.7516, 0.8379, 0.8909], ["N", 0.0432, 0.6002, 0.752], ["Ti", 0.4882, 0.0608, 0.8195], ["O", 0.0532, 0.0155, 0.7508], ["Ti", 0.5698, 0.882, 0.7173], ["O", 0.4908, 0.4963, 0.7531], ["Ti", 0.3315, 0.3498, 0.941], ["O", 0.3413, 0.1951, 0.9652], ["O", 0.0312, 0.379, 0.9035], ["O", 0.2865, 0.8458, 0.9007], ["N", 0.6209, 0.2539, 0.6856], ["Ti", 0.1468, 0.5034, 0.6499], ["Ca", 0.5129, 0.6363, 0.6551], ["O", 0.5421, 0.7139, 0.7015], ["Ti", 0.3717, 0.4862, 0.7827], ["Ca", 0.3751, 0.0579, 0.9316], ["Ca", 0.3645, 0.2558, 0.8569], ["O", 0.664, 0.8296, 0.6314], ["O", 0.6619, 0.841, 0.9663], ["Ca", 0.0119, 0.1489, 0.9205], ["O", 0.2361, 0.3765, 0.8644], ["N", 0.7079, 0.9624, 0.7486], ["Ca", 0.831, 0.8676, 0.7743], ["O", 0.8223, 0.1534, 0.9624], ["O", 0.1607, 0.8539, 0.9617], ["Ti", 0.417, 0.7233, 0.827], ["O", 0.8118, 0.6585, 0.8176], ["O", 0.0031, 0.0114, 0.966], ["N", 0.5541, 0.203, 0.8451], ["O", 0.4916, 0.9972, 0.6318], ["Ti", 0.9841, 0.8346, 0.8316], ["O", 0.6768, 0.364, 0.9638], ["O", 0.8137, 0.6564, 0.6312], ["Ti", 0.9873, 0.851, 0.9475], ["Ca", 0.7902, 0.4334, 0.8487], ["Ti", 0.697, 0.529, 0.9389], ["Ca", 0.3304, 0.8571, 0.6714], ["Ti", 0.7002, 0.1978, 0.7122], ["O", 0.5246, 0.4715, 0.6819], ["Ca", 0.8298, 0.337, 0.9309], ["O", 0.5363, 0.4889, 0.8595], ["O", 0.6245, 0.1219, 0.9163], ["O", 0.3605, 0.3346, 0.8037], ["Ti", 0.0093, 0.5334, 0.7136], ["Ti", 0.4032, 0.5529, 0.8776], ["O", 0.7972, 0.6568, 0.7575], ["Ca", 0.8365, 0.0024, 0.6609], ["O", 0.2921, 0.2273, 0.911], ["O", 0.6501, 0.308, 0.6287], ["N", 0.5101, 0.5021, 0.9614], ["O", 0.171, 0.3235, 0.9626], ["Ca", 0.0039, 0.8121, 0.6593], ["O", 0.8367, 0.7823, 0.8625], ["O", 0.1701, 0.3558, 0.6329], ["Ca", 0.264, 0.8024, 0.7667], ["O", 0.9968, 0.989, 0.6321], ["O", 0.5762, 0.8478, 0.9164], ["Ti", 0.6379, 0.005, 0.9442]]}, "structure_after_r2scan": {"lattice_angstrom": [[9.228, 5.328, 0.0], [-9.228, 5.328, 0.0], [0.0, 0.0, 46.016]], "sites_fractional": [["Si", 0.9962, 0.4981, 0.5953], ["Si", 0.1686, 0.8308, 0.597], ["Si", 0.999, 0.9964, 0.597], ["Si", 0.1628, 0.3288, 0.5966], ["Si", 0.3323, 0.6668, 0.5955], ["Si", 0.3284, 0.1642, 0.5969], ["Si", 0.4993, 0.4965, 0.5866], ["Si", 0.6667, 0.8362, 0.5965], ["Si", 0.4953, 0.9983, 0.5956], ["Si", 0.663, 0.3257, 0.5943], ["Si", 0.8304, 0.664, 0.5966], ["Si", 0.8295, 0.1657, 0.5972], ["C", 0.1656, 0.6635, 0.582], ["C", 0.3308, 0.999, 0.5822], ["C", 0.1637, 0.1652, 0.5825], ["C", 0.3312, 0.4979, 0.5824], ["C", 0.4978, 0.832, 0.5825], ["C", 0.4979, 0.3296, 0.5811], ["C", 0.6655, 0.6671, 0.5819], ["C", 0.8331, 0.9998, 0.5826], ["C", 0.6633, 0.1617, 0.581], ["C", 0.8297, 0.4972, 0.5823], ["C", 0.9992, 0.8293, 0.5828], ["C", 0.9983, 0.3321, 0.5826], ["Si", 0.1666, 0.6667, 0.5411], ["Si", 0.3323, 0.9996, 0.5414], ["Si", 0.1651, 0.1657, 0.5415], ["Si", 0.332, 0.4995, 0.5401], ["Si", 0.4995, 0.8338, 0.5412], ["Si", 0.4995, 0.3317, 0.5398], ["Si", 0.6675, 0.6677, 0.5401], ["Si", 0.8334, 0.0007, 0.5416], ["Si", 0.6664, 0.1653, 0.5407], ["Si", 0.8335, 0.4997, 0.5411], ["Si", 0.0004, 0.8326, 0.5417], ["Si", 0.9991, 0.3321, 0.5414], ["C", 0.1667, 0.5, 0.5273], ["C", 0.3333, 0.8333, 0.5273], ["C", 0.1667, 1.0, 0.5273], ["C", 0.3333, 0.3333, 0.5273], ["C", 0.5, 0.6667, 0.5273], ["C", 0.5, 0.1667, 0.5273], ["C", 0.6667, 0.5, 0.5273], ["C", 0.8333, 0.8333, 0.5273], ["C", 0.6667, 1.0, 0.5273], ["C", 0.8333, 0.3333, 0.5273], ["C", 0.0, 0.6667, 0.5273], ["C", 0.0, 0.1667, 0.5273], ["Si", 0.1667, 0.5, 0.4861], ["Si", 0.3333, 0.8333, 0.4861], ["Si", 0.1667, 1.0, 0.4861], ["Si", 0.3333, 0.3333, 0.4861], ["Si", 0.5, 0.6667, 0.4861], ["Si", 0.5, 0.1667, 0.4861], ["Si", 0.6667, 0.5, 0.4861], ["Si", 0.8333, 0.8333, 0.4861], ["Si", 0.6667, 1.0, 0.4861], ["Si", 0.8333, 0.3333, 0.4861], ["Si", 0.0, 0.6667, 0.4861], ["Si", 0.0, 0.1667, 0.4861], ["C", 0.1667, 0.6667, 0.4724], ["C", 0.3333, 0.0, 0.4724], ["C", 0.1667, 0.1667, 0.4724], ["C", 0.3333, 0.5, 0.4724], ["C", 0.5, 0.8333, 0.4724], ["C", 0.5, 0.3333, 0.4724], ["C", 0.6667, 0.6667, 0.4724], ["C", 0.8333, 0.0, 0.4724], ["C", 0.6667, 0.1667, 0.4724], ["C", 0.8333, 0.5, 0.4724], ["C", 0.0, 0.8333, 0.4724], ["C", 0.0, 0.3333, 0.4724], ["Si", 0.1667, 0.6667, 0.4314], ["Si", 0.3333, 0.0, 0.4314], ["Si", 0.1667, 0.1667, 0.4314], ["Si", 0.3333, 0.5, 0.4314], ["Si", 0.5, 0.8333, 0.4314], ["Si", 0.5, 0.3333, 0.4314], ["Si", 0.6667, 0.6667, 0.4314], ["Si", 0.8333, 0.0, 0.4314], ["Si", 0.6667, 0.1667, 0.4314], ["Si", 0.8333, 0.5, 0.4314], ["Si", 0.0, 0.8333, 0.4314], ["Si", 0.0, 0.3333, 0.4314], ["C", 1.0, 0.5, 0.4178], ["C", 0.1667, 0.8333, 0.4178], ["C", 0.0, 0.0, 0.4178], ["C", 0.1667, 0.3333, 0.4178], ["C", 0.3333, 0.6667, 0.4178], ["C", 0.3333, 0.1667, 0.4178], ["C", 0.5, 0.5, 0.4178], ["C", 0.6667, 0.8333, 0.4178], ["C", 0.5, 1.0, 0.4178], ["C", 0.6667, 0.3333, 0.4178], ["C", 0.8333, 0.6667, 0.4178], ["C", 0.8333, 0.1667, 0.4178], ["Si", 1.0, 0.5, 0.3767], ["Si", 0.1667, 0.8333, 0.3767], ["Si", 0.0, 0.0, 0.3767], ["Si", 0.1667, 0.3333, 0.3767], ["Si", 0.3333, 0.6667, 0.3767], ["Si", 0.3333, 0.1667, 0.3767], ["Si", 0.5, 0.5, 0.3767], ["Si", 0.6667, 0.8333, 0.3767], ["Si", 0.5, 1.0, 0.3767], ["Si", 0.6667, 0.3333, 0.3767], ["Si", 0.8333, 0.6667, 0.3767], ["Si", 0.8333, 0.1667, 0.3767], ["C", 0.1667, 0.6667, 0.363], ["C", 0.3333, 0.0, 0.363], ["C", 0.1667, 0.1667, 0.363], ["C", 0.3333, 0.5, 0.363], ["C", 0.5, 0.8333, 0.363], ["C", 0.5, 0.3333, 0.363], ["C", 0.6667, 0.6667, 0.363], ["C", 0.8333, 0.0, 0.363], ["C", 0.6667, 0.1667, 0.363], ["C", 0.8333, 0.5, 0.363], ["C", 0.0, 0.8333, 0.363], ["C", 0.0, 0.3333, 0.363], ["H", 0.1667, 0.6667, 0.3397], ["H", 0.3333, 0.0, 0.3397], ["H", 0.1667, 0.1667, 0.3397], ["H", 0.3333, 0.5, 0.3397], ["H", 0.5, 0.8333, 0.3397], ["H", 0.5, 0.3333, 0.3397], ["H", 0.6667, 0.6667, 0.3397], ["H", 0.8333, 0.0, 0.3397], ["H", 0.6667, 0.1667, 0.3397], ["H", 0.8333, 0.5, 0.3397], ["H", 0.0, 0.8333, 0.3397], ["H", 0.0, 0.3333, 0.3397], ["Si", 0.0018, 0.5016, 0.9978], ["Si", 0.1693, 0.8384, 0.9986], ["Si", 0.0013, 0.004, 0.0022], ["Si", 0.1679, 0.3326, 0.9988], ["Si", 0.3395, 0.6697, 0.0], ["Si", 0.3358, 0.1718, 0.0007], ["Si", 0.5033, 0.5005, 0.9998], ["Si", 0.6671, 0.835, 0.0017], ["Si", 0.4985, 0.9987, 0.0012], ["Si", 0.6689, 0.339, 0.9993], ["Si", 0.8353, 0.6675, 0.0006], ["Si", 0.8327, 0.166, 0.9992], ["C", 0.1696, 0.67, 0.0117], ["C", 0.3327, 0.0027, 0.0135], ["C", 0.1681, 0.1693, 0.0142], ["C", 0.3343, 0.4994, 0.0129], ["C", 0.5012, 0.8339, 0.0152], ["C", 0.5029, 0.3357, 0.0141], ["C", 0.6682, 0.6677, 0.0138], ["C", 0.8341, 0.0024, 0.0142], ["C", 0.6683, 0.17, 0.0128], ["C", 0.8368, 0.5019, 0.0135], ["C", 0.0023, 0.8358, 0.0136], ["C", 0.0011, 0.3336, 0.0119], ["Si", 0.1671, 0.6675, 0.0538], ["Si", 0.3327, 0.0001, 0.0546], ["Si", 0.167, 0.1675, 0.0549], ["Si", 0.3333, 0.4995, 0.0543], ["Si", 0.4999, 0.833, 0.0553], ["Si", 0.5007, 0.3339, 0.0547], ["Si", 0.6665, 0.6662, 0.0548], ["Si", 0.8332, 0.0007, 0.055], ["Si", 0.6673, 0.1678, 0.0543], ["Si", 0.8339, 0.5001, 0.0544], ["Si", 0.0005, 0.8333, 0.0548], ["Si", 0.0001, 0.3332, 0.0539], ["C", 0.1667, 0.5, 0.0683], ["C", 0.3333, 0.8333, 0.0683], ["C", 0.1667, 1.0, 0.0683], ["C", 0.3333, 0.3333, 0.0683], ["C", 0.5, 0.6667, 0.0683], ["C", 0.5, 0.1667, 0.0683], ["C", 0.6667, 0.5, 0.0683], ["C", 0.8333, 0.8333, 0.0683], ["C", 0.6667, 1.0, 0.0683], ["C", 0.8333, 0.3333, 0.0683], ["C", 0.0, 0.6667, 0.0683], ["C", 0.0, 0.1667, 0.0683], ["Si", 0.1667, 0.5, 0.1094], ["Si", 0.3333, 0.8333, 0.1094], ["Si", 0.1667, 1.0, 0.1094], ["Si", 0.3333, 0.3333, 0.1094], ["Si", 0.5, 0.6667, 0.1094], ["Si", 0.5, 0.1667, 0.1094], ["Si", 0.6667, 0.5, 0.1094], ["Si", 0.8333, 0.8333, 0.1094], ["Si", 0.6667, 1.0, 0.1094], ["Si", 0.8333, 0.3333, 0.1094], ["Si", 0.0, 0.6667, 0.1094], ["Si", 0.0, 0.1667, 0.1094], ["C", 0.1667, 0.6667, 0.1231], ["C", 0.3333, 0.0, 0.1231], ["C", 0.1667, 0.1667, 0.1231], ["C", 0.3333, 0.5, 0.1231], ["C", 0.5, 0.8333, 0.1231], ["C", 0.5, 0.3333, 0.1231], ["C", 0.6667, 0.6667, 0.1231], ["C", 0.8333, 0.0, 0.1231], ["C", 0.6667, 0.1667, 0.1231], ["C", 0.8333, 0.5, 0.1231], ["C", 0.0, 0.8333, 0.1231], ["C", 0.0, 0.3333, 0.1231], ["Si", 0.1667, 0.6667, 0.1642], ["Si", 0.3333, 0.0, 0.1642], ["Si", 0.1667, 0.1667, 0.1642], ["Si", 0.3333, 0.5, 0.1642], ["Si", 0.5, 0.8333, 0.1642], ["Si", 0.5, 0.3333, 0.1642], ["Si", 0.6667, 0.6667, 0.1642], ["Si", 0.8333, 0.0, 0.1642], ["Si", 0.6667, 0.1667, 0.1642], ["Si", 0.8333, 0.5, 0.1642], ["Si", 0.0, 0.8333, 0.1642], ["Si", 0.0, 0.3333, 0.1642], ["C", 1.0, 0.5, 0.1777], ["C", 0.1667, 0.8333, 0.1777], ["C", 0.0, 0.0, 0.1777], ["C", 0.1667, 0.3333, 0.1777], ["C", 0.3333, 0.6667, 0.1777], ["C", 0.3333, 0.1667, 0.1777], ["C", 0.5, 0.5, 0.1777], ["C", 0.6667, 0.8333, 0.1777], ["C", 0.5, 1.0, 0.1777], ["C", 0.6667, 0.3333, 0.1777], ["C", 0.8333, 0.6667, 0.1777], ["C", 0.8333, 0.1667, 0.1777], ["Si", 1.0, 0.5, 0.2189], ["Si", 0.1667, 0.8333, 0.2189], ["Si", 0.0, 0.0, 0.2189], ["Si", 0.1667, 0.3333, 0.2189], ["Si", 0.3333, 0.6667, 0.2189], ["Si", 0.3333, 0.1667, 0.2189], ["Si", 0.5, 0.5, 0.2189], ["Si", 0.6667, 0.8333, 0.2189], ["Si", 0.5, 1.0, 0.2189], ["Si", 0.6667, 0.3333, 0.2189], ["Si", 0.8333, 0.6667, 0.2189], ["Si", 0.8333, 0.1667, 0.2189], ["C", 0.1667, 0.6667, 0.2326], ["C", 0.3333, 0.0, 0.2326], ["C", 0.1667, 0.1667, 0.2326], ["C", 0.3333, 0.5, 0.2326], ["C", 0.5, 0.8333, 0.2326], ["C", 0.5, 0.3333, 0.2326], ["C", 0.6667, 0.6667, 0.2326], ["C", 0.8333, 0.0, 0.2326], ["C", 0.6667, 0.1667, 0.2326], ["C", 0.8333, 0.5, 0.2326], ["C", 0.0, 0.8333, 0.2326], ["C", 0.0, 0.3333, 0.2326], ["H", 0.1667, 0.6667, 0.2558], ["H", 0.3333, 0.0, 0.2558], ["H", 0.1667, 0.1667, 0.2558], ["H", 0.3333, 0.5, 0.2558], ["H", 0.5, 0.8333, 0.2558], ["H", 0.5, 0.3333, 0.2558], ["H", 0.6667, 0.6667, 0.2558], ["H", 0.8333, 0.0, 0.2558], ["H", 0.6667, 0.1667, 0.2558], ["H", 0.8333, 0.5, 0.2558], ["H", 0.0, 0.8333, 0.2558], ["H", 0.0, 0.3333, 0.2558], ["O", 0.6645, 0.6662, 0.9168], ["O", 0.997, 0.9811, 0.8127], ["O", 0.6377, 0.9987, 0.8083], ["O", 0.9738, 0.3233, 0.8414], ["O", 0.1452, 0.8786, 0.854], ["Ca", 0.871, 0.078, 0.8358], ["O", 0.3351, 0.1783, 0.6309], ["O", 0.9981, 0.5035, 0.6317], ["N", 0.1791, 0.546, 0.688], ["O", 0.7607, 0.4747, 0.9086], ["O", 0.9168, 0.6015, 0.696], ["Ti", 0.2152, 0.7535, 0.8669], ["Ti", 0.727, 0.0915, 0.7733], ["Ca", 0.3943, 0.2258, 0.6749], ["N", 0.3198, 0.6247, 0.7948], ["Ca", 0.7525, 0.472, 0.6614], ["Ca", 0.0646, 0.4207, 0.7934], ["O", 0.2155, 0.3602, 0.7644], ["O", 0.8121, 0.0318, 0.8865], ["N", 0.6517, 0.022, 0.6872], ["Ti", 0.1147, 0.0204, 0.7104], ["N", 0.3619, 0.5256, 0.917], ["O", 0.3919, 0.069, 0.7885], ["Ca", 0.597, 0.3452, 0.7814], ["N", 0.2923, 0.6116, 0.8585], ["Ti", 0.1058, 0.4233, 0.8692], ["Ti", 0.6524, 0.1435, 0.6522], ["N", 0.5804, 0.7504, 0.8623], ["O", 0.9154, 0.1793, 0.7837], ["Ca", 0.6938, 0.6066, 0.7174], ["O", 0.9109, 0.3174, 0.7143], ["O", 0.0463, 0.5788, 0.8723], ["N", 0.4893, 0.9846, 0.9649], ["O", 0.2272, 0.9658, 0.6911], ["O", 0.3581, 0.6692, 0.9646], ["Ca", 0.1824, 0.6003, 0.9309], ["O", 0.8421, 0.4286, 0.7973], ["O", 0.9456, 0.8986, 0.9134], ["O", 0.3276, 0.6533, 0.6322], ["N", 0.8157, 0.1703, 0.6341], ["O", 0.6596, 0.1995, 0.7529], ["Ti", 0.6645, 0.6554, 0.8405], ["Ca", 0.2147, 0.1329, 0.7874], ["Ca", 0.0185, 0.2038, 0.738], ["O", 0.3852, 0.8687, 0.839], ["O", 0.9361, 0.9176, 0.6952], ["Ca", 0.5573, 0.9731, 0.8794], ["O", 0.1809, 0.8215, 0.6319], ["O", 0.5696, 0.658, 0.8076], ["O", 0.4044, 0.8433, 0.7252], ["N", 0.8426, 0.6756, 0.9628], ["O", 0.1969, 0.2159, 0.7042], ["O", 0.0702, 0.7759, 0.7968], ["Ca", 0.3452, 0.4664, 0.715], ["O", 0.0026, 0.4976, 0.9628], ["Ti", 0.5137, 0.6732, 0.9399], ["Ti", 0.9306, 0.6042, 0.7787], ["Ti", 0.7517, 0.8395, 0.8913], ["N", 0.0554, 0.5822, 0.7518], ["Ti", 0.49, 0.0467, 0.8186], ["O", 0.0752, 0.0149, 0.7496], ["Ti", 0.5807, 0.8756, 0.7169], ["O", 0.5032, 0.4928, 0.7518], ["Ti", 0.3408, 0.3486, 0.9411], ["O", 0.3381, 0.1902, 0.9654], ["O", 0.0335, 0.36, 0.9057], ["O", 0.295, 0.8318, 0.9005], ["N", 0.6346, 0.2561, 0.6862], ["Ti", 0.1521, 0.5007, 0.6496], ["Ca", 0.5249, 0.6328, 0.6552], ["O", 0.559, 0.7089, 0.7014], ["Ti", 0.3944, 0.4867, 0.783], ["Ca", 0.3754, 0.054, 0.9321], ["Ca", 0.3896, 0.2558, 0.8592], ["O", 0.6648, 0.8292, 0.6314], ["O", 0.6615, 0.8392, 0.9662], ["Ca", 0.9961, 0.1426, 0.9256], ["O", 0.2459, 0.3598, 0.8658], ["N", 0.7266, 0.9653, 0.7466], ["Ca", 0.8593, 0.8684, 0.7706], ["O", 0.8216, 0.1499, 0.9625], ["O", 0.1608, 0.8523, 0.9619], ["Ti", 0.4276, 0.7174, 0.8268], ["O", 0.8249, 0.634, 0.8255], ["O", 0.0003, 0.005, 0.9661], ["N", 0.5671, 0.1938, 0.8432], ["O", 0.493, 0.9965, 0.6317], ["Ti", 0.9928, 0.8246, 0.8306], ["O", 0.6763, 0.3629, 0.9637], ["O", 0.8132, 0.6573, 0.6317], ["Ti", 0.9874, 0.8463, 0.9474], ["Ca", 0.8067, 0.4245, 0.8498], ["Ti", 0.6969, 0.5263, 0.9387], ["Ca", 0.337, 0.8507, 0.6702], ["Ti", 0.7072, 0.1915, 0.7127], ["O", 0.5353, 0.4659, 0.6811], ["Ca", 0.8287, 0.3339, 0.9311], ["O", 0.55, 0.4897, 0.8612], ["O", 0.6213, 0.12, 0.9167], ["O", 0.3988, 0.3466, 0.8054], ["Ti", 0.017, 0.5234, 0.713], ["Ti", 0.4109, 0.5436, 0.8778], ["O", 0.8027, 0.6381, 0.7602], ["Ca", 0.8407, 0.0003, 0.6605], ["O", 0.3431, 0.2435, 0.9106], ["O", 0.6465, 0.3038, 0.6291], ["N", 0.5106, 0.5013, 0.9615], ["O", 0.1735, 0.3211, 0.9623], ["Ca", 0.0108, 0.8162, 0.659], ["O", 0.8446, 0.8237, 0.8579], ["O", 0.1716, 0.3531, 0.6324], ["Ca", 0.2734, 0.7982, 0.7666], ["O", 0.999, 0.9886, 0.6317], ["O", 0.5758, 0.8452, 0.9166], ["Ti", 0.6361, 0.0019, 0.9444]]}, "definitions": "The barrier for holes is the channel's valence edge less the insulator's, and that for electrons is the insulator's conduction edge less the channel's. By our own rule, the glass's valence edge passes over one filled level for every 20 anions, which in oxides usually puts it 0.2 to 0.7 eV under the highest, and with nitrogen can put it further. Its conduction edge passes over up to as many empty levels that are spread over fewer than ten atoms.", "run_times": ["r²SCAN and HSE06 on the channel's crystal (8 atoms): 8 s on 16 vCPUs (Intel Xeon).", "melt, quench and vibrations of the glass with PET-MAD, 6 runs (109 atoms): 1,620 to 3,304 s each on 4 vCPUs (AMD EPYC).", "r²SCAN relaxation of the glass in the DFT code, 6 runs (109 atoms): 229 to 858 s each on 16 vCPUs (Intel Xeon).", "levels of the glass in the DFT code, once with HSE06 and twice with dielectric-dependent PBE0, 6 runs (109 atoms): 409 to 822 s each on 16 vCPUs (Intel Xeon).", "melt and quench of the insulator on the channel with PET-MAD, 10 runs (283 atoms): 1,119 to 1,711 s each on 16 vCPUs (AMD EPYC).", "r²SCAN relaxation of the stack in the DFT code, 10 runs (379 atoms): 227 to 653 s each on 16 vCPUs (Intel Xeon)."]}